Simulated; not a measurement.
{"formula": "NaBr", "space_group": "Fm-3m", "property": "an insulator's quasiparticle gap, as photoemission measures it", "method": {"name": "G₀W₀, starting from the crystal as relaxed in r²SCAN+rVV10", "program": "dft", "settings": {"start": "HSE06"}, "as_run": ["G₀W₀ from HSE06, by the DFT code, on the structure that r²SCAN+rVV10 relaxed in the DFT code, with the screening's full dependence on frequency and without spin–orbit coupling or phonons."], "by_quantity": ["band gap, least direct gap: G₀W₀ from HSE06"], "in_general": "One step of many-body perturbation theory corrects a starting functional's band edges for screened exchange and correlation. Excitons, phonons and spin–orbit coupling, which usually lower absorption edges, are left out. Started from r²SCAN it averaged 0.1 eV above 24 simple solids' measured gaps, and started from HSE06 0.3, scattering by 0.2. From r²SCAN, shallow filled d levels left gaps too narrow, by 1.4 eV in CuCl and 0.5 in ZnO, probably partly because our basis is incomplete. The DFT code calculates the quasiparticle levels. Our own scripts extrapolate them in plane waves and k-points, interpolate the corrections onto the crystal's denser bands, and for heavy atoms may estimate spin–orbit coupling from its effect in r²SCAN."}, "notes": ["G₀W₀ from HSE06, by the DFT code, on the structure that r²SCAN+rVV10 relaxed in the DFT code, with the screening's full dependence on frequency and without spin–orbit coupling or phonons."], "structure": {"cell": {"a": 5.897}, "sites": [["Na", "4a", 0, 0, 0], ["Br", "4b", 0.5, 0.5, 0.5]], "relaxed_in": "r²SCAN+rVV10", "starting_structure": "a measured one from the Crystallography Open Database"}, "values": {"band_gap_by_G₀W₀_from_HSE06_in_eV": 7.48, "least_direct_gap_by_G₀W₀_from_HSE06_in_eV": 7.48, "excess_of_the_least_direct_gap_over_the_band_gap_by_G₀W₀_from_HSE06_in_eV": 0}, "notes_on_the_results": {"notes": ["Band gap by G₀W₀: 7.48 eV, direct, at Γ.", "In HSE06, G₀W₀'s two edge states lie 5.50 eV apart. With bare exact exchange in place of HSE06's exchange and correlation they would lie 12.0 eV apart, so screening takes back 4.6 eV. The quasiparticles' weights Z are 0.83 at the top and 0.87 at the bottom.", "Convergence: 128 k-points, with the screening and the empty bands cut off at 100 eV, give an unconverged 7.22 eV. Extrapolating the mesh, from 64 and 128 points, changes that by −0.02 eV. Extrapolating the basis, by runs with harder PAW files and cutoffs of up to 600 eV on a coarser mesh, from r²SCAN, changes it by +0.27 eV. The numerical error is about ±0.06 eV, mostly from the basis.", "Spin–orbit coupling narrows r²SCAN's gap by 0.17 eV."], "on_the_method": {"caveats": ["The numerical error is about ±0.06 eV, mostly from the basis."], "uncertainty_of_the_calculation": {"band gap": "0.06 eV"}}}, "run_times": {"this_calculation": ["G₀W₀@HSE06 quasiparticle energies with their ground state, 2 runs (2 atoms, 124 bands, 100 eV screening cutoff): 17 s (4×4×4 k-mesh) and 34 s (128 k-points) on 4 vCPUs (Intel Xeon).", "G₀W₀@r²SCAN quasiparticle energies with their ground state, 4 runs (2 atoms, 2×2×2 k-mesh): from 2 s (124 bands, 100 eV screening cutoff) to 3.5 min (1,724 bands, 600 eV screening cutoff) on 4 vCPUs (Intel Xeon), summing to 5.8 min.", "r²SCAN single point, 2 runs (2 atoms): 1 s (6×6×6 k-mesh) and 1 s (9×9×9 k-mesh) on 4 vCPUs (Intel Xeon).", "r²SCAN single point with band energies, 2 runs (2 atoms, 6×6×6 k-mesh): 1 s (bands at 45 k-points) and 1 s (bands at 2 k-points) on 4 vCPUs (Intel Xeon).", "r²SCAN+SOC single point with band energies (2 atoms, 6×6×6 k-mesh, with a search for the band edges over many further k-points): 4 s on 4 vCPUs (Intel Xeon).", "Together these used 27 vCPU-minutes."]}}